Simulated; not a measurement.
{"formula": "BaFeSn3", "space_group": "I4mm", "property": "electric field gradients and quadrupole couplings", "method": {"name": "r²SCAN", "program": "dft", "known_error": "In our tests on 74 crystals, none a known magnet or with a U, 83 quadrupole couplings lay typically 10% from the measured ones, but small ones can be far off, and in four salts with nearly degenerate d orbitals Fe's Mössbauer splittings were mostly 1.6 to 3 times too large."}, "notes": ["The gradients are for atoms at rest. Vzz is the tensor's principal value of largest size. A coupling is the size of eQVzz/h, for the isotope's tabulated quadrupole moment Q (Stone, IAEA, INDC(NDS)-0833, 2021). A site's number counts its element's sites in the structure's order.", "Spin–orbit coupling is left out, which can move the gradients at and beside Sn. In our tests it moved some heavy elements' by next to nothing, and Bi's in Bi₂Se₃ by over half.", "The gradients are those of the magnetic state, whose order, uneven filling of the orbitals or slight distortion can give a site a gradient or an asymmetry that the structure's symmetry forbids. Where it makes a site's atoms differ, the largest is given. An NQR line leaves out the hyperfine field of that order, which would split it.", "The remaining notes are on the crystal's structure and ground state.", "r²SCAN puts the magnetic metals Cr, Fe and Co too low in energy beside many of their compounds, so one that has been made can seem unstable, most of all where that element is among its competing phases. r²SCAN puts grey tin, the reference for Sn, about 0.1 eV per atom too far below white tin, the metal (against the real difference in Mehl et al., arXiv:2010.07168). So a metal's formation energy can be about 0.1 eV too high for each Sn atom, as our fit to measured intermetallics also finds, with a wide scatter. That changes its energy above the hull only where elemental Sn is a competing phase.", "r²SCAN can give a metal moments that are too large, or that the real one lacks, and can choose the wrong order."], "caution": "Some of these results are doubtful; see the notes after them.", "structure": {"cell": {"a": 4.929, "c": 11.134}, "sites": [["Ba", "2a", 0, 0, 0], ["Fe", "2a", 0, 0, 0.3427], ["Sn", "2a", 0, 0, 0.5778], ["Sn", "4b", 0, 0.5, 0.2476]], "relaxed_in": "r²SCAN", "starting_structure": "a calculated one from the Alexandria database"}, "values": {"sites": {"Ba": {"Vzz_1e21_V_per_m2": 1.69, "asymmetry": 0.0, "Vzz_axis": "along c (towards a neighbouring Fe)", "isotope": "137Ba", "quadrupole_coupling_size_MHz": 9.64, "highest_NQR_line_MHz": 4.82}, "Fe": {"Vzz_1e21_V_per_m2": -2.76, "asymmetry": 0.0}, "Sn1": {"Vzz_1e21_V_per_m2": -7.82, "asymmetry": 0.0}, "Sn2": {"Vzz_1e21_V_per_m2": 22.5, "asymmetry": 0.1}}}, "ground_state": {"method": "r²SCAN", "program": "dft", "energy_above_hull_meV_per_atom": 161, "magnetic_order": "antiferromagnetic"}, "notes_on_the_results": {"notes": ["At Fe, Sn1 and Sn2, a coarser mesh of k-points may change the gradient by up to a quarter, or by 0.04 × 10²¹ V/m² where it is small."]}, "run_times": {"this_property": ["r²SCAN single point with electric field gradients, 2 runs (10 atoms, spin-polarised): 15 s (648 k-points) and 27 s (1,440 k-points) on 16 vCPUs (AMD EPYC)."]}}